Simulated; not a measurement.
{"formula": "MoTe2", "space_group": "P-6m2", "property": "spin–orbit splittings at the band edges", "method": {"name": "r²SCAN with spin–orbit coupling", "program": "dft", "known_error": "In our tests on 11 semiconductors with no atom heavier than tellurium, r²SCAN's split-off energies were typically 5% under the measured ones (in Carrier and Wei, arXiv:cond-mat/0403409), while its gaps are usually too narrow, and its spin splittings have had only one test against measurement (Sakano et al., arXiv:1205.3005)."}, "notes": ["The bands, and so the gap, were made self-consistent with spin–orbit coupling, with no atom moved.", "Coordinates of k are in the reciprocal axes of the conventional cell.", "The remaining notes are on the crystal's structure and ground state.", "Without spin–orbit coupling, a narrow gap in r²SCAN+rVV10 of a compound of Sb, Te, Hg or Tl can be too wide as well as too narrow."], "structure": {"cell": {"a": 3.54, "c": 22.015}, "sites": [["Mo", "1a", 0, 0, 0], ["Mo", "2h", "1/3", "2/3", 0.3222], ["Te", "2g", 0, 0, 0.2406], ["Te", "2g", 0, 0, 0.4037], ["Te", "2h", "1/3", "2/3", 0.0815]], "relaxed_in": "r²SCAN+rVV10", "starting_structure": "a calculated one from the Alexandria database"}, "values": {"r²SCAN_gap_without_the_coupling_eV": 0.96, "r²SCAN_gap_with_the_coupling_eV": 0.93, "valence_top_at": "H", "conduction_bottom_at": "near k = (0.19, 0.19, 0)", "valence_spin_splitting_meV": 29, "conduction_spin_splitting_meV": 0}, "measured": ["Measured on MoTe2 (P63/mmc): band gap 0.85 eV (ionic gate spectroscopy).", "Measured on MoTe2 (2H, P63/mmc): band gap 1.0 eV (bulk, indirect).", "Measured on MoTe2 (2H): band gap 1.0 eV (approximate value)."], "ground_state": {"method": "r²SCAN+rVV10", "program": "dft", "energy_above_hull_meV_per_atom": 11, "magnetic_order": "none"}, "notes_on_the_results": {"notes": ["Without the coupling, neither edge is a threefold level that lies clear of the other bands, so no split-off energy is given.", "Spins at the valence edge: the band's two branches lie 29 meV apart, with their spins along [0 0 1]. The edge is a valley away from the k-points at which time reversal makes them meet, so it has no linear coefficient.", "Spins at the conduction edge: the band's two branches lie within 1 meV of each other. The edge is a valley away from the k-points at which time reversal makes them meet, so it has no linear coefficient.", "The remaining notes are on the crystal's structure and ground state.", "The crystal lies 11 meV per atom above another structure of this formula, a measured one (COD 9009147) in space group P6_3/mmc."]}, "run_times": {"this_property": ["r²SCAN single point, 2 runs (9 atoms): 6 s (49 k-points) and 12 s (242 k-points) on 4 vCPUs (AMD EPYC).", "r²SCAN single point with band energies, 2 runs (9 atoms, 162 k-points): 14 s (bands at 26 k-points) and 22 s (bands at 75 k-points) on 4 vCPUs (AMD EPYC).", "r²SCAN+SOC single point with band energies (9 atoms, 128 k-points, with a search for the band edges over many further k-points): 27 s on 16 vCPUs (AMD EPYC).", "Together these used 11 vCPU-minutes."]}}